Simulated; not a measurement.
{"formula": "AgSbH2Cl8", "space_group": "C2/m", "property": "band gap under pressure", "method": {"name": "r²SCAN+rVV10, from cells of slightly less and more volume with the shape and atoms relaxed, at 0 K", "program": "dft", "known_error": "In our tests of r²SCAN on nine mostly stiff crystals without moments, the gap's dE/d ln V was on average 1.0 eV from the measured one and its dE/dP 7 meV per GPa, though a soft crystal's error per GPa can be many times that."}, "notes": ["Its molecules, chains or layers are only weakly bound to one another, so the modulus, and any slope per GPa, is rough.", "The slopes leave out spin–orbit coupling, which can change them.", "The remaining notes are on the crystal's structure and ground state.", "r²SCAN+rVV10 puts Cu's and Ag's filled d levels too high, so such a compound's gap is typically 1 to 2 eV too narrow, and can close."], "caution": "Some of these results are doubtful; see the notes after them.", "values": {"gap_slope_with_pressure_meV_per_GPa": -37.7, "gap_slope_with_log_volume_eV": 0.45, "least_direct_gap_slope_with_log_volume_eV": 0.45, "hydrostatic_bulk_modulus_GPa": 12.0}, "structure": {"cell": {"a": 9.925, "b": 7.464, "c": 7.568, "beta": 91.3}, "sites": [["Ag", "2a", 0, 0, 0], ["Sb", "2c", 0, 0, 0.5], ["H", "4i", 0.2792, 0, 0.8172], ["Cl", "4i", 0.2395, 0, 0.5062], ["Cl", "4i", 0.285, 0, 0.9888], ["Cl", "8j", 0.0011, 0.2291, 0.7239]], "relaxed_in": "r²SCAN+rVV10", "starting_structure": "a calculated one from the Alexandria database"}, "ground_state": {"method": "r²SCAN+rVV10", "program": "dft", "energy_above_hull_meV_per_atom": 7, "band_gap_eV": 1.26, "band_gap_with_spin_orbit_eV": 1.24, "magnetic_order": "none"}, "notes_on_the_results": {"notes": ["With 2% less and more volume (steps of 0.02 in ln V), and the shape and atoms relaxed, the pressure changes by +0.26 and −0.22 GPa, which is a bulk modulus of 12.0 GPa. Each 1% of volume changes a by 0.28%, b by 0.59% and c by 0.13%, and the angles too.", "The r²SCAN+rVV10 gap changes by −9 meV when squeezed and by +9 meV when stretched, so dE/d ln V is 0.45 eV and dE/dP is −37.7 meV per GPa.", "The gap stays direct, so the least direct gap has nearly the same slope.", "A slope of under 1 eV in the volume is within the method's error, so even its sign is unsure.", "The remaining notes are on the crystal's structure and ground state.", "The crystal's relaxation began in space group P-1 with 12 atoms in the primitive cell, and ended within 0.03 Å of the higher symmetry of space group C2/m."]}, "run_times": {"this_property": ["r²SCAN+rVV10 relaxation in a fixed cell, 11 runs (12 atoms, 144 k-points): from 7 s (1 step) to 42 s (7 steps) on 16 vCPUs, summing to 4.6 min.", "r²SCAN+rVV10 single point with band energies, 3 runs (12 atoms, 36 k-points, bands at 36 k-points): 6 to 12 s each on 16 vCPUs (Intel Xeon), summing to 25 s.", "Together these used 81 vCPU-minutes."]}}